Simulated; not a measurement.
{"formula": "NpP2O7", "space_group": "Pa-3", "property": "effective masses", "method": {"name": "r²SCAN without spin–orbit coupling or phonons, as the bare bands' conductivity masses, averaged over each edge's carriers at 300 K", "program": "The DFT code and BoltzTraP2 26.3.1"}, "notes": ["The distance to the next band is the least at one k-point, among the states within 0.1 eV of the edge.", "A density-of-states mass is that of one band with both spins which would hold as many carriers.", "The moments are held in their order, which a real crystal may have lost at 300 K. Another order, even of nearly the same energy, can halve or double a heavy mass.", "In reality an actinide's 5f bands are much changed by spin–orbit coupling and by correlation, which are left out, so the figures for any edge that is made of them are only a rough guide.", "The remaining notes are on the crystal's structure and ground state.", "A partly filled 5f shell has several states in r²SCAN, and a calculation can end in one that is up to 0.1 eV per atom above the lowest, with another gap and another ranking of the magnetic orders.", "The ground state's moments on neptunium are the spins alone, without the orbital moments that spin–orbit coupling brings. The real moments on neptunium, and their order, may be quite different, or they may vanish.", "r²SCAN puts the filled 5f levels of neptunium too high and the empty ones too low, so the real gap may be much wider than r²SCAN's, as it was by 1.5 to 2 eV in our tests of three dioxides.", "With spin–orbit coupling a gap in r²SCAN is usually too narrow, so it needn't be nearer the real one than the gap without.", "r²SCAN can choose the wrong magnetic order, or give one to a crystal that really has none."], "caution": "Some of these results are doubtful; see the notes after them.", "structure": {"cell": {"a": 8.819}, "sites": [["Np", "4a", 0, 0, 0], ["P", "8c", 0.3969, 0.3969, 0.3969], ["O", "4b", 0.5, 0.5, 0.5], ["O", "24d", 0.0552, 0.7345, 0.4255]], "relaxed_in": "r²SCAN", "starting_structure": "a guess, made by putting other elements into another crystal's structure, and relaxing or resizing it with learned potentials"}, "values": {"electron_mass_mₑ": 5.6, "electron_density_of_states_mass_mₑ": 6.6, "effective_density_of_conduction_states_at_300_K_per_cm3": 4.3e+20, "conduction_bottom_at": "R", "distance_to_the_next_conduction_band_of_its_spin_eV": 0.0, "distance_to_the_conduction_bottom_of_the_other_spin_eV": 0.41, "hole_mass_mₑ": 6.5, "hole_density_of_states_mass_mₑ": 5.8, "effective_density_of_valence_states_at_300_K_per_cm3": 3.5e+20, "valence_top_at": "Γ", "distance_to_the_next_valence_band_of_its_spin_eV": 0.0, "distance_to_the_valence_top_of_the_other_spin_eV": 1.67}, "ground_state": {"method": "r²SCAN", "program": "dft", "energy_above_hull_meV_per_atom": 20, "magnetic_order": "ferromagnetic", "kind_of_order_is_decided_in_this_method": false}, "notes_on_the_results": {"notes": ["Four bands of one spin meet at the conduction bottom, to within 5 meV.", "Three bands of one spin meet at the valence top, to within 5 meV.", "The gap of these bands, 1.72 eV, is well under HSE06's, 3.79, so their edges may be other states than the real ones, or have other shapes.", "The remaining notes are on the crystal's structure and ground state.", "The crystal lies 20 meV per atom above another structure of this formula, one built by analogy with a form of HfP₂O₇, in space group P2_1/c.", "The magnetic order is undecided, since the lowest states are too close to rank with confidence.", "The gap depends on the order: in r²SCAN and on the same k-points, another state, with opposed spins and no net moment, has a gap that is 0.11 eV wider.", "The ground state's band edges weren't searched for again with spin–orbit coupling, so its gap with that may be too wide."], "on_the_method": {"known_error": "We have no test on magnets or on bands as narrow as its electrons' and holes', whose masses depend strongly on the functional, and whose real carriers often hop as small polarons."}}, "run_times": {"this_property": ["r²SCAN single point with band energies, 7 runs (40 atoms, 128 k-points, spin-polarised): from 80 s (bands at 11 k-points) to 8.6 min (bands at 160 k-points) on 16 vCPUs, summing to 29 min.", "BoltzTraP2, band interpolation and Boltzmann transport (40 atoms, 32 bands, 88 irreducible k-points): 7 s on 4 vCPUs (Intel Xeon).", "Together these used 7.8 vCPU-hours."]}}